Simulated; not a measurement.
{"material": "amorphous B₅₃H₄₇ at 1.254 g/cm³", "family": "covalent amorphous films", "design": {"base": "B", "second": "H", "second_percent": 47, "third": null, "third_percent": 0, "fourth": null, "fourth_percent": 0, "packing": 70}, "method": "VASP, version 6.6.1. Learned potentials (NEP89, and with Si also a NEP fitted to PBEsol) cool six melts of 100 to 155 atoms at the design's density, with springs that keep H₂, N₂ and O₂ from forming, and with Si also keep O from bonding to C or H. Each melt is cooled at four rates, and PET-MAD anneals the lowest in energy of those with no crystallites or stacked layers, so a design can end amorphous only because it was cooled faster. r²SCAN+rVV10 (PAW, one k-point) relaxes each glass's atoms at 0 K, and gives its stresses under strains of 1.5%, in which the potential proposes how the ions follow. Directions in which it slides are pinned, which can raise a modulus and lower κ, and a cell over 1.6 times as stiff as the median is left out. On four cells, r²SCAN gives the spectrum of independent electrons, whose empty bands are raised by HSE06's shift, and a finite field gives ε∞ and the Born charges, for κ. Where those miss their sum rule by over 0.015 e an atom the field is run again, and one that stays over 0.1 is left out. The index is from that ε∞, with the spectrum's dispersion. A cell has no ε∞ where its r²SCAN gap at the field's one k-point is under 0.25 eV, or where ε∞ differs by over 1.4 times between axes, is over 20, or lies far above its own spectrum's sum. Each cell's numbers of atoms are rounded so that it has an even number of electrons. The random starts are fixed, so a design always gives the same cells, and designs a point or two apart often share some.", "check_against_measurements": {"summary": "Against measurements on deposited films, at their measured densities, this method's mean error, and its root-mean-square error in a change, were: Young's modulus 15% high and 31% (9 cases, and 4 with no value); index 31% high and 76% (10 cases, and 7 with no value); dielectric constant κ 4% low and 23% (13 cases, and 1 with no value). Over amorphous materials of all sorts, they were 1% high and 2% for 50 bond lengths, and 1% high and 13% for 53 coordination numbers. The index did no better than predicting no change. No formation energy or thermal conductivity was compared.", "properties": {"Young's modulus": {"bar": "missed, with an error in a change of 31%, against a bar of 22% and 143% for predicting no change", "least_change_taken_as_resolved": "37%"}, "dielectric constant κ": {"bar": "missed, with an error in a change of 23%, against a bar of 15% and 40% for predicting no change", "least_change_taken_as_resolved": "27%"}, "mean bond length": {"bar": "missed, with an error in a change of 2.7% among films, against a bar of 2% and 22% for predicting no change", "least_change_taken_as_resolved": "4%"}, "mean coordination number": {"bar": "missed, with an error in a change of 13% (15% among films), against a bar of 10% and 69% for predicting no change", "least_change_taken_as_resolved": "17%"}}, "failed": {"refractive index": "an error in a change of 76%, against a bar of 3.5% and 18% for predicting no change"}}, "no_result": "Too few cells gave a relaxed glass. At this density 6 of the 6 melts ended with a large hole, or with no network that runs through the cell in all three directions, and are left out.", "run_times": ["melt and quenches on learned NEPs in LAMMPS, and an anneal on PET-MAD-S 1.6, 6 runs (148 to 150 atoms): 6,464 to 7,300 s each on 4 vCPUs (AMD EPYC)."]}